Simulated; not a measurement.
{"formula": "ZnSnO3", "space_group": "R3c", "property": "point defect", "of": {"defect": "interstitial Sn"}, "method": {"name": "DD-RSH-CAM supercell at one k-point, with the atoms held where r²SCAN left them after a search in PBEsol, and corrected for its size", "program": "VASP 6.6.1, with our DFT code for the band gap and the permittivities, and pydefect 0.10.1 for the correction", "known_error": "This sort of defect wasn't checked systematically, but donors' levels deeper than 0.1 eV were 0.4 eV from measured ones on average, and anion vacancies' 0.2 eV."}, "notes": ["Charges from +4 to 0 were calculated, in a supercell of 80 atoms whose images lie 10.5 Å apart. There, at one mean-value k-point, away from Γ, VASP relaxed 17 defect structures with PBEsol, and then, with r²SCAN, the best at each charge that the defect held. A relaxation stops, often at its first step in the second functional, once it is predicted to gain under 4 meV more in the first or 8 meV in the second, and that gain is counted. One that runs out of steps may have up to 50 meV left. The size correction (after Kumagai and Oba) uses a static permittivity of 13 to 22 by axis.", "The remaining notes are on the crystal's structure and ground state.", "The gap of an oxide of Zn, Cd, In or tetravalent Sn in r²SCAN is often half the real one."], "caution": "Some of these results are doubtful; see the notes after them.", "values": {"host_band_gap_eV": 4.37, "stable_charges": [4, 3, 2, 1, 0], "further_charges_may_be_stable": true, "transition_levels": [{"charges": "+4/+3", "above_valence_band_eV": 4.15, "below_conduction_band_eV": 0.22, "kind": "shallow donor"}, {"charges": "+3/+2", "above_valence_band_eV": 4.25, "below_conduction_band_eV": 0.12, "kind": "shallow donor"}, {"charges": "+2/+1", "above_valence_band_eV": 4.32, "below_conduction_band_eV": 0.05, "kind": "shallow donor"}, {"charges": "+1/0", "above_valence_band_eV": 4.36, "below_conduction_band_eV": 0.01, "kind": "shallow donor"}]}, "structure": {"cell": {"a": 5.27, "c": 14.02}, "sites": [["Zn", "6a", 0, 0, 0], ["Sn", "6a", 0, 0, 0.2179], ["O", "18b", 0.0358, 0.3569, 0.2876]], "relaxed_in": "r²SCAN", "starting_structure": "a calculated one from the Materials Project"}, "ground_state": {"method": "r²SCAN", "program": "our DFT code", "energy_above_hull_meV_per_atom": 32, "magnetic_order": "none"}, "notes_on_the_results": {"notes": ["VASP then ran DD-RSH-CAM on two of the defect's structures and on the perfect cell, with the atoms held. Those are the states that were stable in r²SCAN or might become so, and the hybrid hasn't tested any other charge. The valence-band top is the perfect cell's highest level, moved by r²SCAN's step from its k-point to the true top, and the gap of 4.4 eV is DD-RSH-CAM's by our DFT code. These values leave out spin–orbit coupling, which hardly changes the ground state's gap. DD-RSH-CAM's share of exact exchange falls from 100% at short range to 23% at long range, which is the inverse of the crystal's electronic permittivity, and is half way between at 0.3 Å.", "As the Fermi level rises through the gap, the defect's charge goes from +4 to +3, then +2, then +1, then 0. (+4/+3) is shallow: no deeper state of its electron was found, and a hydrogen-like model with a calculated band mass of 0.23 free-electron masses binds it by roughly 0.22 eV. (+3/+2) is shallow: no deeper state of its electron was found, and a hydrogen-like model with a calculated band mass of 0.23 free-electron masses binds it by roughly 0.12 eV. (+2/+1) is shallow: no deeper state of its electron was found, and a hydrogen-like model with a calculated band mass of 0.23 free-electron masses binds it by roughly 0.054 eV. (+1/0) is shallow: no deeper state of its electron was found, and a hydrogen-like model with a calculated band mass of 0.23 free-electron masses binds it by roughly 0.013 eV. No negative state was found to be stable in the gap.", "Counting from the valence-band top, the study from r²SCAN's energies, in HSE06's gap of 3.1 eV, has (+4/+2) not settled; (+2/+1) not settled; (+1/0) not settled. Not all of that study's levels are settled.", "At a charge of +4, it has 6 O at 1.99 to 2.18 Å, and one Zn atom has moved 3.2 Å away from it.", "At a charge of +3, DD-RSH-CAM leaves a force of 0.9 eV/Å, net of any in the perfect cell, on an atom of a localised state that misses being stable by 0.36 eV, so that state might gain up to some tenths of an eV by relaxing.", "No run was made at a negative charge, since the search stops where PBEsol shows no level of the defect's own for more electrons, so such a state isn't ruled out.", "Only its likeliest places were calculated, so a lower one may have been missed. At a charge of +4 it has pushed one Zn so far that it may have taken that atom's site, and left that atom as the interstitial. The two may then cost less apart. Only the nearest neighbours are listed, so longer bonds may be left out.", "A shallow level's depth isn't the hybrid's own, since the model takes its mass and permittivity from the study in r²SCAN. In our tests on nine oxides of Zn, Cd or main-group metals, DD-RSH-CAM's gap was always wider than the measured one, by 0.7 eV on average. So this gap may be too wide, and levels may lie nearer one edge or both than is given.", "The remaining notes are on the crystal's structure and ground state.", "Only estimates put some other structures of this formula higher, so one may still be lower. They rest partly on a stored DFT result in VASP's r²SCAN+rVV10, shifted by a fit to the scale of our DFT code's r²SCAN, and partly on a structure that a learned potential relaxed, and DFT didn't."]}, "run_times": {"this_property": ["Our DFT code, r²SCAN DFPT permittivity and Born charges with their ground state (10 atoms, 5×5×5 k-mesh, further k-points of its own for the field's response): 27 s on 4 vCPUs (AMD EPYC 9R45).", "Our DFT code, RPA@r²SCAN dielectric matrix at one q-point with its ground state (10 atoms, 4 k-points, 1,009 empty bands, 150 eV screening cutoff): 10 s on 16 vCPUs (AMD EPYC).", "Our DFT code, DD-RSH-CAM single point (10 atoms, 108 k-points): 27 s on 16 vCPUs (AMD EPYC).", "Our DFT code, r²SCAN single point (10 atoms, 108 k-points): 4 s on 4 vCPUs (AMD EPYC).", "Our DFT code, HSE06 single point (10 atoms, 108 k-points): 14 s on 16 vCPUs (Intel Xeon).", "Our DFT code, r²SCAN single point with band energies (10 atoms, 196 k-points, bands at 4 k-points): 5 s on 4 vCPUs (AMD EPYC).", "Our DFT code, r²SCAN DFPT Γ-point phonons, permittivity and Born charges with their ground state (10 atoms, 5×5×5 k-mesh, further k-points of its own for the field's response): 28 s on 16 vCPUs (AMD EPYC).", "pydefect, finite-size charge corrections, 22 runs: 2 to 3 s each on 4 vCPUs, summing to 46 s.", "Its runs, timed or not, include those on the perfect crystal, and the semilocal search for the defect's structures."]}}